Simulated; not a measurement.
{"formula": "Rh2Sb", "space_group": "Pnma", "property": "optical response and colour of a metal", "method": {"name": "r²SCAN", "program": "dft", "known_error": "In our tests on 21 metals, its reflectance near 633 nm missed the measured one by 4 percentage points in the median, but by 19 to 28 in copper, TiN and AuAl₂, and in an earlier test by 38 in VN."}, "notes": ["The spectrum is that of independent particles, without local fields or spin–orbit coupling. The free electrons' damping isn't calculated, but taken as 0.1 eV. The transitions between bands are smeared by 0.1 eV, and their lifetimes, which would smooth peaks and dips, are left out.", "A reflectance is a flat surface's at normal incidence, and the colour is that of its mirror reflection in daylight. They and ε are means over polarisations. The film is free-standing and has that mean ε, and the sunlight is AM1.5G. The sphere is far smaller than the wavelength, and a value for a range is a mean over photon energy.", "The lowest plasmon is taken as the first energy at which ε₁ rises through zero with an ε₂ under 2, or under 5 if that zero is sharp. The strongest peak of energy loss can lie far higher. Over 8 eV ε₁ often grazes zero, so the plasmon can be many eV wide, and another zero could have counted. Its energy hasn't been tested against measurement."], "structure": {"cell": {"a": 5.803, "b": 4.171, "c": 7.971}, "sites": [["Rh", "4c", 0.04, 0.25, 0.1987], ["Rh", "4c", 0.1583, 0.25, 0.5691], ["Sb", "4c", 0.2171, 0.25, 0.8917]], "relaxed_in": "r²SCAN", "starting_structure": "a measured one from the Crystallography Open Database"}, "values": {"unscreened_plasma_energy_of_free_electrons_eV": 2.45, "least_unscreened_plasma_energy_over_polarisations_eV": 2.11, "polarisation_of_plasmon_and_onset": "along c", "lowest_plasmon_eV": 20.84, "interband_onset_eV": null, "reflectance_percent": {"450 nm": 49, "550 nm": 55, "633 nm": 55, "650 nm": 56}, "permittivity_at_633_nm": {"ε1": 0.74, "ε2": 22}, "interband_ε2": {"0.5 eV": 45, "0.75 eV": 38, "1 eV": 42, "1.25 eV": 42, "1.5 eV": 30, "2 eV": 22, "3 eV": 13, "5 eV": 8.3}, "colour_CIELAB": {"L*": 79, "a*": -2, "b*": 5, "C*": 6}, "sunlight_absorbed_by_an_opaque_piece_percent": 43, "daylight_through_a_10_nm_film_percent": 22, "width_of_hyperbolic_range_eV": 0.0, "absorption_of_a_small_sphere_in_water_um2_per_um3": {"400 to 700 nm": 15, "700 to 1350 nm": 4.0}, "mean_interband_ε2_from_800_to_2500_nm": 39}, "ground_state": {"method": "r²SCAN", "program": "dft", "energy_above_hull_meV_per_atom": 4, "magnetic_order": "none"}, "notes_on_the_results": {"notes": ["The DFT code found the electrons' ground state again for the spectrum, with its own PAW datasets, at the structure that an earlier build had relaxed. The spectrum's ε₁ includes, at each photon energy, the part from the empty bands above those that are summed, and from the atoms' cores where their datasets allow that.", "The free electrons' plasma energy is 2.45 eV (2.1 along a, 2.5 along b and 2.7 along c). The plasmon is given for light polarised along c, where the crystal conducts best. That polarisation's ε₁ first rises through zero at 0.29 eV, but with an ε₂ of 86 that is too damped to count as a plasmon. The lowest zero that is sharp, or has little loss, is the plasmon at 20.84 eV.", "Up to 8 eV, the mean ε₂ of the transitions between bands has a local peak of 46 at 1.1 eV. For light polarised along c, the ε₂ of the transitions between bands is already over 1 at 0.3 eV, the lowest energy that is looked at, so no onset is given. A clear window, in which it stays under 1 just above the plasmon, is looked for only where the plasmon lies under 5 eV.", "At 633 nm, by axis, ε is 2.4 + 21i along a, 3.8 + 26i along b and −3.9 + 20i along c. Depending on the polarisation, it reflects 52% along a, 55% along b and 58% along c, a contrast of 5 points by the unrounded values.", "The absorption of a small sphere of it in water has no strong, clear peak between 0.5 and 5 eV, but rises to 49 μm² per μm³ by 5 eV. The sphere's plasmon needs ε₁ near −3.5 and a small ε₂.", "From 1.06 eV to 2.30 eV, ε₁ is negative for one polarisation and positive for another, and that is the widest of several such stretches. But to count as hyperbolic it has to be larger in size than ε₂ in both, and no such range is 0.05 eV wide. Within that stretch it comes nearest at 1.26 eV, where ε is 10 + 43i along a, 8.1 + 41i along b and −9.1 + 40i along c.", "ε₁ only grazes zero at the plasmon of 20.84 eV, so a small change in ε₁ would remove that crossing. At energies just above the plasmon it stays under 0.01, and it turns negative again at 21.01 eV. Its widest positive stretch after that is from 21.64 eV to the spectrum's end, at 24.00 eV."]}, "run_times": {"this_property": ["r²SCAN single point with independent-particle optics (12 atoms, 320 k-points, 100 empty bands, k·p interpolation between 160 of the k-points): 1.9 min on 16 vCPUs (Intel Xeon)."]}}